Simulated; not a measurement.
{"formula": "Cr3Rh", "space_group": "Pm-3n", "property": "altermagnetism and spin splitting", "method": {"name": "r²SCAN", "program": "dft", "known_error": "Its classing of a given order agreed with a second analysis for all 137 antiferromagnets in our tests, so it is as sure as the calculated order and structure."}, "notes": ["The remaining notes are on the crystal's structure and ground state.", "r²SCAN puts the magnetic metals Cr, Fe and Co too low in energy beside many of their compounds, so one that has been made can seem unstable, most of all where that element is among its competing phases.", "r²SCAN can give a metal moments that are too large, or that the real one lacks, and can choose the wrong order."], "caution": "The crystal's structure or ground state is in some doubt; see the notes after the results.", "values": {"is_altermagnet": false, "largest_spin_moment_within_a_sphere_μB": 2.42}, "structure": {"cell": {"a": 4.747}, "sites": [["Cr", "6c", 0.25, 0, 0.5], ["Rh", "2a", 0, 0, 0]], "relaxed_in": "r²SCAN", "starting_structure": "a calculated one from the Materials Project"}, "ground_state": {"method": "r²SCAN", "program": "dft", "energy_above_hull_meV_per_atom": 142, "magnetic_order": "antiferromagnetic"}, "notes_on_the_results": {"notes": ["In the calculated order, spins are opposed in all of the Cr–Cr pairs at 2.37 Å and in half at 2.91 Å. The real crystal's pattern can be another.", "It isn't an altermagnet, since an inversion takes one spin's atoms to the other's, which makes the two spins' bands the same at every k-point. None of the orders that were searched is one.", "The remaining notes are on the crystal's structure and ground state.", "In its magnetic order, a distortion strains the crystal by up to 1.1%, which is averaged out in the structure that is given."]}}